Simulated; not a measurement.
{"property": "capture of carriers at a defect's level", "host": "rutile SnO₂", "formula": "SnO2", "space_group": "P4_2/mnm", "defect": "a vacancy of Sn", "symbol": "v_Sn", "level": "(-2/-3)", "series": ["Capture at the levels of v_Sn in rutile SnO₂", "Capture at the (-2/-3) level of v_Sn in rutile SnO₂, alone and with a neighbouring defect", "Capture at the (-2/-3) level of defects on a site of Sn in rutile SnO₂", "Capture at the (-2/-3) level of a vacancy on a cation's site, in several hosts"], "method": "Every value is calculated by DFT, and not measured, in our plane-wave PAW DFT code. Each is under its method's name: the screened hybrid HSE06; DD-r²SCAN, which is r²SCAN with a share of 1/ε∞ = 0.243 of unscreened exact exchange; the middle-range hybrid HISS; or plain r²SCAN, whose gap is too narrow. The cell has 120 sites, on r²SCAN's lattice, with one mean-value k-point and smooth cutoffs centred on 510 eV (HSE06 and HISS) and 540 eV (DD-r²SCAN and r²SCAN). Each charge's start came from a search of many sites, shapes and spins in r²SCAN and HSE06, on an earlier build. HSE06 relaxed those starts. To find two states that a downhill path joins, one charge's structure is then given the other charge and relaxed. Each method relaxed both states at those spins, and followed each along the line through the minima, with closed shells kept unpolarised. Lower electronic states were searched for at both minima's structures, and not at the other points. The points take a looser SCF tolerance than the default, which moved a test's energy by under 0.2 meV. Where the carrier leaves its orbital on the defect, the difference of the two curves is extended as a straight line. Levels have Kumagai and Oba's correction (Phys. Rev. B 89, 195205), and count from that method's own band edges. The ions beyond the cell are added, as a second vibration that a point charge displaces, to the relaxation energies, Huang–Rhys factors, light, barriers and cross-sections. Cross-sections follow Alkauskas, Yan and Van de Walle (Phys. Rev. B 90, 075202), on each method's anharmonic curves. All take HSE06's electron–phonon coupling with the bands within 26 meV of the edge, uncorrected for the cell's charge, and a point charge's Sommerfeld factor at HSE06's harmonic mean mass. That analysis is by our own code. There is no spin–orbit coupling, dispersion term, vibrational entropy or narrowing of the gap by vibrations.", "lab_check": {"result": "This kind missed most of the marks that were set before it was compared with measurements. Only its levels passed. The figures are HSE06's, mostly for Si, Ge and GaN, and no gate oxide or silicon nitride was checked.", "levels": "Passed in HSE06 and DD-r²SCAN, and missed in the other two. 55 of 57 were found, and missed by 0.13 eV on average (10% of the gap), and by up to 0.67. DD-r²SCAN's missed by 0.13, HISS's by 0.18 and r²SCAN's by 0.28. Differences within a host missed by 0.14 eV, which is 90% of their mean size, though those over 0.2 eV had the right sign in 93% of pairs. The only three in oxides (Ga₂O₃ and ZnO) were all about 0.4 eV too shallow (34 to 71% of their depth). HSE06's gaps of GaN and AlN are 8% too narrow, and the other hybrids' 5 to 16% too wide. Oxides' gaps may be further off.", "relaxation_energies": "Missed. 20 were too large by 0.17 eV on average (53% of the measured mean), as an offset and not a factor, and the other hybrids' were larger still. In GaN about 0.07 eV of that comes from how the measured ones are defined. Changes within a host were good to 28%, and those over 0.1 eV had the right sign in 96% of pairs. Ten phonon energies were 37% too low, largely as they leave out the ions beyond the cell.", "light": "Missed. All 16 energies were too low, by 0.45 eV on average (17%; DD-r²SCAN's missed by 12% and HISS's by 11%) and by up to 1.3 in ZnO, though changes over 0.2 eV within a host all had the right sign. Ten widths in GaN were within 11% on average, but their order was unreliable.", "cross_sections": "Missed badly. 30 of 44 got a value. The 16 that release under three times their relaxation energy were off by a median factor of 10, and by up to 10⁵. The other 14 were off by a median factor of about 6,000, and by up to 10¹⁰ or more, nearly all too low, as were all 7 at attractive centres.", "barriers": "Missed. The cross-sections' own had a value for only 11, which missed by 0.02 eV on average, or as much as their size. Of the 16 classical barriers on the curves, 8 were under 0.1 eV, and the rest were 0.12 to 2.3 eV. So a high barrier or a small cross-section here doesn't show that the real capture is slow."}, "known_error": "A random sample, of 69 levels of 25 defects, was repeated in HSE06 in a cell about twice as large, at one k-point. In gaps over 2 eV the levels moved by 0.3% of the gap on average, the relaxation energies by 1.5% of their mean and the barriers by 5% of theirs. In narrower gaps those were 1.3%, 7% and 27%, the last mostly in a few cases. Cross-sections typically moved under twofold, but at worst by over 10⁵ (in Ge). By the later, fuller set of those repeats, about one in nine distances between the minima, and one in seven Huang–Rhys factors, moved by 10% or more. Searching 26 crossings in all coordinates changed their barriers by about 20% of their mean, and lowered 5 by over 0.1 eV. In a small cell, VASP's HSE06 repeated 172 sums of the two relaxation energies to 0.3% of their mean in the wider gaps, and to 0.5% in the narrower. In one more it ended in another electronic state, and was 55% higher. A barrier that rests on an extended curve is rough. Searching 61 defects again, with three times the random moves, found a lower state at 7 of their 183 stable charges (4%).", "definitions": "Q is the mass-weighted distance along the straight line from the higher charge's minimum (x = 0) to the lower's (x = 1). A charge's relaxation energy is its energy at the other's structure above its own minimum. Its phonon energy is from the cell's curvature along Q about that minimum, and its Huang–Rhys factor counts the phonons in its relaxation. A barrier on the curves is the least classical energy at which the two states meet, with the carrier at its band's edge. Tunnelling or a crossing off the line can make a real activation energy far lower, and a repulsive centre's field adds to it. Marcus's is (released − λ)²/4λ, for the mean relaxation energy λ, where the two are within twofold. A capture is inverted if it releases more than the final charge's relaxation energy. Light's energies are vertical ones, between the level and that band's edge. They're given where they lie in the gap and both charges keep the carrier on the defect, and don't show that it glows. A width is at half height, for a Gaussian. It takes one vibration along the line for all those in the cell, and so is narrower than they would give wherever soft and stiff ones both take part. A cross-section is for direct capture by many phonons alone, into one final structure, and is the coefficient over √(3kT/m), with the density-of-states mass. It leaves out capture through excited or hydrogen-like states, other vibrations, Auger capture and light, so a real one can be far larger. The carrier is taken to be in its band, though many oxides trap holes by themselves. A host's atom between the sites, with an empty site beside it, has sometimes just swung aside by about 1 Å, with its bonds whole. A small v is a vacancy.", "notes_with_values_in_HSE06_unless_they_name_another_method": ["Some of these results are doubtful; see the notes after them."], "band_gap_eV": {"HSE06": 2.86, "DD-r²SCAN": 3.99, "HISS": 4.05, "r²SCAN": 1.78}, "level_above_valence_band_eV": {"HSE06": 2.2, "DD-r²SCAN": 2.91, "HISS": 2.91, "r²SCAN": 1.34}, "distance_between_the_minima_u½Å": {"HSE06": 3.06, "DD-r²SCAN": 3.04, "HISS": 3.05, "r²SCAN": 2.74}, "longest_move_of_an_atom_Å": {"HSE06": 0.21, "DD-r²SCAN": 0.19, "HISS": 0.18, "r²SCAN": 0.2}, "part_of_each_relaxation_energy_from_ions_beyond_the_cell_eV": 0.28, "states": [{"charge": -2, "net_spin_μB": 2, "structure_in_HSE06": "A 6-fold site of Sn is empty.", "relaxation_energy_eV": {"HSE06": 1.02, "DD-r²SCAN": 1.29, "HISS": 1.4, "r²SCAN": 0.47}, "phonon_energy_meV": {"HSE06": 29, "DD-r²SCAN": 30, "HISS": 31, "r²SCAN": 24}, "Huang_Rhys_factor": {"HSE06": 29.0, "DD-r²SCAN": 37.0, "HISS": 40.0, "r²SCAN": 11.0}}, {"charge": -3, "net_spin_μB": 1, "structure_in_HSE06": "A 6-fold site of Sn is empty.", "relaxation_energy_eV": {"HSE06": 1.31, "DD-r²SCAN": 1.41, "HISS": 1.47, "r²SCAN": 0.79}, "phonon_energy_meV": {"HSE06": 32, "DD-r²SCAN": 34, "HISS": 35, "r²SCAN": 30}, "Huang_Rhys_factor": {"HSE06": 36.0, "DD-r²SCAN": 37.0, "HISS": 38.0, "r²SCAN": 20.0}}], "electron_capture": {"reaction": "v_Sn(-2) + e⁻ → v_Sn(-3)", "centre": "repulsive", "energy_released_eV": {"HSE06": 0.66, "DD-r²SCAN": 1.08, "HISS": 1.14, "r²SCAN": 0.44}, "barrier_on_the_curves_eV": {"HSE06": 0.08, "DD-r²SCAN": 0.02, "HISS": 0.02, "r²SCAN": 0.04}, "Marcus's_barrier_eV": {"HSE06": 0.05, "DD-r²SCAN": 0.01, "HISS": 0.02, "r²SCAN": 0.01}, "absorbed_light_that_frees_the_carrier_eV": {"HSE06": 1.69, "DD-r²SCAN": 2.38, "HISS": 2.54, "r²SCAN": 0.91}, "no_cross_section": "No usable electron–phonon coupling was obtained."}, "hole_capture": {"reaction": "v_Sn(-3) + h⁺ → v_Sn(-2)", "centre": "attractive", "energy_released_eV": {"HSE06": 2.2, "DD-r²SCAN": 2.91, "HISS": 2.91, "r²SCAN": 1.34}, "barrier_rests_on_an_extended_curve_in": "HSE06, DD-r²SCAN and HISS", "barrier_on_the_curves_eV": {"HSE06": "0.2 to 0.3, by where the extension begins"}, "Marcus's_barrier_eV": {"HSE06": 0.23, "DD-r²SCAN": 0.45, "HISS": 0.38, "r²SCAN": 0.2}, "emitted_light_eV": {"HSE06": 1.18, "DD-r²SCAN": 1.61, "HISS": 1.51, "r²SCAN": 0.87}, "its_width_at_0_K_eV": {"DD-r²SCAN": 0.49, "HISS": 0.55, "r²SCAN": 0.36}, "no_cross_section": "No usable electron–phonon coupling was obtained."}, "agreement_between_methods": {"the_level_lies": {"in the gap's upper half": "HSE06, DD-r²SCAN, HISS and r²SCAN"}, "the_lower_barrier_on_the_curves_is": {"the electron's": "DD-r²SCAN, HISS and r²SCAN"}, "the_electron's_capture_is": {"not inverted": "HSE06, DD-r²SCAN, HISS and r²SCAN"}, "the_hole's_capture_is": {"inverted": "HSE06, DD-r²SCAN, HISS and r²SCAN"}, "range_of_λ_among_the_hybrids_as_percent_of_its_mean": 21}, "atoms_in_HSE06": {"orbital_that_takes_the_carrier": "By Löwdin's projections at x = 0.5 and one k-point, which can make like atoms differ, it has 80% on O5 (mostly p) and 6% on O8 (mostly p), and 1% on the half of the atoms that is furthest from the defect.", "bonds_and_near_distances_that_change_most_Å_from_-2_to_-3": ["Sn1–O5 2.097 → 1.938", "O5–Sn2 2.070 → 1.917", "O5–O2 3.007 → 3.128", "O5–O1 3.226 → 3.111", "Sn1–O9 2.063 → 2.157", "Sn2–O10 2.021 → 2.097", "Sn2–O7 2.033 → 2.078", "O3–O6 3.496 → 3.535", "Sn3–O8 2.074 → 2.039"], "shortest_distances_between_a_vacancy's_neighbours_Å": ["O–O 2.81 → 2.80 (2.61 in the perfect crystal)", "O–O 2.81 → 2.81 (2.61 in the perfect crystal)", "O–O 3.01 → 2.98 (2.92 in the perfect crystal)", "O–O 3.01 → 3.13 (2.92 in the perfect crystal)", "O–O 3.07 → 3.08 (2.92 in the perfect crystal)", "O–O 3.07 → 3.08 (2.92 in the perfect crystal)"], "columns": "atom | place at x = 0, in Å from the defect's middle | move to x = 1, in Å | moments at x = 0 and 1, in μB | Bader charges likewise", "nearest_atoms": ["O1 | 1.55 -1.47 0.02 | -0.03 -0.05 -0.03 | 0.01 0.00 | -1.23 -1.22", "O2 | -1.55 1.47 -0.02 | 0.00 0.01 -0.01 | 0.01 0.01 | -1.23 -1.22", "O3 | -0.97 -1.00 1.72 | -0.02 0.00 0.02 | 0.01 0.00 | -1.27 -1.28", "O4 | 0.97 1.00 -1.72 | 0.00 -0.01 -0.02 | 0.01 0.01 | -1.27 -1.27", "O5 | 0.84 1.15 1.77 | 0.14 -0.15 -0.03 | 0.86 0.00 | -0.72 -1.28", "O6 | -0.84 -1.15 -1.77 | 0.00 0.00 -0.02 | 0.86 0.86 | -0.72 -0.72", "Sn1 | -0.09 -0.10 3.18 | 0.09 0.10 -0.10 | 0.02 0.00 | 2.62 2.63", "O7 | 3.33 1.47 0.01 | 0.03 0.03 -0.01 | 0.00 0.00 | -1.31 -1.32", "Sn2 | 2.46 2.43 1.58 | -0.11 -0.09 0.03 | 0.02 0.00 | 2.62 2.61", "O8 | 1.45 3.29 3.18 | 0.06 0.10 0.06 | 0.06 0.00 | -1.30 -1.33", "O9 | -0.95 -0.95 4.85 | 0.03 0.03 -0.05 | 0.00 0.00 | -1.33 -1.33", "O10 | 3.88 3.87 1.61 | -0.05 -0.04 0.00 | 0.00 0.00 | -1.32 -1.31", "Sn3 | -0.03 4.75 3.18 | 0.02 0.00 0.01 | 0.00 0.00 | 2.62 2.62"]}, "curves_in_HSE06": {"columns": "x | Q in u½Å | the cell's energy in eV above its own minimum, of v_Sn(-2) | of v_Sn(-3). Brackets mark a point that the curve leaves out, as one charge's electrons are changing their state there or before it, and a dash one that wasn't obtained.", "points": ["-1.70 | -5.22 | 2.592 | –", "-1.24 | -3.79 | 1.392 | –", "-0.80 | -2.45 | 0.594 | –", "-0.39 | -1.18 | 0.139 | (1.186)", "0.00 | 0.00 | 0.000 | (1.026)", "0.25 | 0.76 | 0.059 | 0.612", "0.50 | 1.53 | 0.233 | 0.278", "0.75 | 2.29 | 0.500 | 0.071", "1.00 | 3.06 | (0.743) | 0.000", "1.35 | 4.14 | (1.016) | 0.147", "1.71 | 5.23 | – | 0.606", "2.07 | 6.35 | – | 1.402", "2.46 | 7.52 | – | 2.597"]}, "host_crystal": {"primitive_cell_Å": ["0.0000 0.0000 3.2007", "4.7596 0.0000 0.0000", "0.0000 4.7596 0.0000"], "supercell_matrix": [[-2, 2, -1], [2, -1, -2], [-2, -2, 1]], "nearest_image_Å": 12.4, "means_over_directions_in_r²SCAN": {"optical_permittivity": 4.12, "static_permittivity": 11.2, "mean_longitudinal_optical_phonon_meV": 79}, "masses_of_one_band_and_valley_in_HSE06": {"electron": {"density_of_states": 0.23, "harmonic_mean": 0.23}, "hole": {"density_of_states": 1.4, "harmonic_mean": 1.4}}}, "notes_on_the_results": {"notes_with_values_in_HSE06_unless_they_name_another_method": ["v_Sn(-2) is never the lowest charge (a negative U), by at least 0.06 eV: -1 and -3 are equal at 2.25 eV from the valence band's edge.", "In HSE06 the carrier changes its orbital on the defect between the minima. The curves keep to one orbital, so barriers beyond that change are less sure.", "In r²SCAN the carrier moves to other atoms on the way to the valence band, and the curves follow it. Its first orbital might give a lower barrier."]}, "run_times": ["HSE06 relaxation and search for lower electronic states in our DFT code, 3 runs (119 atoms): 25 to 34 s each on one H100.", "HSE06 in our DFT code: both charges' relaxations, the points of both curves, and the searches for lower electronic states (119 atoms): 180 s on one H100.", "HSE06 relaxation of the perfect supercell, and band edges in the primitive cell, in our DFT code (120 atoms): 16 s on one H200.", "HSE06 electron–phonon couplings with the band edges in our DFT code (119 atoms): 140 s on one H100.", "DD-r²SCAN in our DFT code: both charges' relaxations, the points of both curves, and the searches for lower electronic states (119 atoms): 298 s on one H100.", "DD-r²SCAN relaxation of the perfect supercell, and band edges in the primitive cell, in our DFT code (120 atoms): 12 s on one H200.", "HISS in our DFT code: both charges' relaxations, the points of both curves, and the searches for lower electronic states (119 atoms): 330 s on one H100.", "HISS relaxation of the perfect supercell, and band edges in the primitive cell, in our DFT code (120 atoms): 22 s on one H200.", "r²SCAN in our DFT code: both charges' relaxations, the points of both curves, and the searches for lower electronic states (119 atoms): 887 s on 32 vCPUs (AMD EPYC 9755).", "r²SCAN relaxation of the perfect supercell, and band edges in the primitive cell, in our DFT code (120 atoms): 14 s on 32 vCPUs (Intel Xeon)."]}